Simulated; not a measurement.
{"formula": "Tl4SrMn3F12", "space_group": "Im-3m", "property": "surface energy and band edges", "of": {"face": "(1 1 0)", "terminations": ["2 F, with Tl2Mn2F2 at 1.44 Å beneath it as cut", "2 F, with Tl2SrMnF2 at 1.54 Å beneath it as cut"]}, "method": {"name": "r²SCAN+U (U = 1.7 eV on Mn) on a slab, with HSE06 for the band edges that are marked so", "program": "dft", "known_error": "We haven't tested such a face's values against measurement."}, "notes": ["The slab was started in the crystal's magnetic order, and no other was tried at the face.", "The moments are sizes, for each element's outermost atoms, however deep those lie. Each is within a sphere whose radius is about 0.4 of its atom's shortest bond, so a change in that bond at the face changes the value by that alone.", "The cut parts a slightly buckled plane of atoms, and a face that ends in the whole plane can have very different values.", "The cut breaks 22.3 Tl–F (3.08 to 3.09 Å), 3.7 Mn–F (2.18 Å) and 3.7 Sr–F (2.32 Å) bonds per nm², for the two new faces together.", "The slab's two sides differ, so its energy and stress are their means, and any pair of numbers is in the order of the terminations.", "With a U, the d or f electrons at a face may have several states, and no other was sought.", "The slab is bare and stoichiometric. A learned potential (PET-OMat) chose its cut and starting positions, from which r²SCAN+U relaxed it, with its middle held. A reconstruction may have been missed.", "The remaining notes are on the crystal's structure and ground state.", "In our tests on five chlorides and bromides, the gap in r²SCAN with a U was up to 1.5 eV too narrow. We have tested no fluoride, whose gap may be several eV too narrow.", "With spin–orbit coupling a gap in r²SCAN+U is usually too narrow, so it needn't be nearer the real one than the gap without.", "r²SCAN+U can choose the wrong magnetic order, or give one to a crystal that really has none."], "caution": "The crystal's structure or ground state is in some doubt; see the notes after the results.", "values": {"mean_surface_energy_J_per_m2": 0.52, "ionisation_energy_eV": null, "electron_affinity_eV": null, "mean_tensile_surface_stress_averaged_over_directions_N_per_m": 0.3, "outer_atoms_move_out_from_slab_middle_A": [{"F": -0.23}, {"F": -0.6}], "moment_within_spheres_of_topmost_atoms_μB": [{"Mn": 4.08}, {"Mn": 4.19}], "their_moment_within_spheres_in_the_crystal_μB": [{"Mn": 4.17}, {"Mn": 4.17}]}, "structure": {"cell": {"a": 8.719}, "sites": [["Tl", "8c", 0.25, 0.25, 0.25], ["Sr", "2a", 0, 0, 0], ["Mn", "6b", 0, 0.5, 0.5], ["F", "12d", 0.25, 0, 0.5], ["F", "12e", 0.2666, 0, 0]], "relaxed_in": "r²SCAN+U (U = 1.7 eV on Mn)", "starting_structure": "a calculated one from the Alexandria database", "slab": {"atoms": 120, "thickness_A": 18.5, "surface_cell": {"a": 8.72, "b": 12.33, "gamma": 90.0}}}, "ground_state": {"method": "r²SCAN+U", "program": "dft", "energy_above_hull_meV_per_atom": 44, "magnetic_order": "antiferromagnetic"}, "notes_on_the_results": {"notes": ["Once relaxed, the slab seems to have an electric field inside, which tilts its levels from one face to the other. So its levels are unreliable, and aren't given as values.", "The values leave out spin–orbit coupling, which takes the crystal's gap from 2.61 to 2.39 eV, and can move both band edges.", "The remaining notes are on the crystal's structure and ground state.", "The ground state's band edges weren't searched for again with spin–orbit coupling, so its gap with that may be too wide."]}, "run_times": {"this_property": ["The learned potential PET-OMat, first guess at the structure, which DFT may not use (40 atoms): 11 s on 4 vCPUs (AMD EPYC).", "The learned potential PET-OMat, screening and relaxations of candidate slabs, 5 runs: from 9 s (at most 96 atoms) to 6.5 min (at most 200 atoms, 6 faces) on 16 vCPUs, summing to 17 min.", "r²SCAN+U single point, 7 runs (spin-polarised, cell with vacuum): from 2.1 min (80 atoms, 4 k-points) to 8.2 min (80 atoms, 9 k-points) on 16 vCPUs, summing to 33 min.", "r²SCAN+U single point, 3 runs (40 atoms, spin-polarised): from 48 s (3×3×3 k-mesh) to 2.2 min (27 k-points) on 4 vCPUs, summing to 4.3 min.", "r²SCAN+U single point, 10 runs (spin-polarised, cell with vacuum): from 5.5 min (120 atoms, 6 k-points) to 94 min (240 atoms, 3 k-points) on 32 vCPUs, summing to 4.5 h.", "r²SCAN+U relaxation in a fixed cell, 3 runs (80 atoms, 4 k-points, spin-polarised, cell with vacuum): from 17 min (6 steps) to 32 min (11 steps) on 16 vCPUs, summing to 76 min.", "r²SCAN+U relaxation in a fixed cell, 5 runs (spin-polarised, cell with vacuum): from 8.8 min (120 atoms, 4 k-points, 5 steps) to 2.6 h (240 atoms, 2 k-points, 14 steps) on 32 vCPUs, summing to 5.0 h.", "r²SCAN+U single point with band energies, 3 runs (120 atoms, spin-polarised, cell with vacuum): from 18 min to 23 min (both of those: 9 k-points, bands at 20 k-points) on 32 vCPUs (AMD EPYC), summing to 59 min.", "r²SCAN+U single point with band energies (40 atoms, 3×3×3 k-mesh, bands at 1 k-point, spin-polarised): 24 s on 16 vCPUs (AMD EPYC).", "HSE06 single point (40 atoms, 2×2×2 k-mesh, spin-polarised): 6.1 min on 16 vCPUs (AMD EPYC).", "HSE06 single point, 2 runs (80 atoms, spin-polarised, cell with vacuum): 32 min (2 k-points) and 44 min (4 k-points) on 32 vCPUs.", "HSE06 single point, unfinished (80 atoms, 4 k-points, spin-polarised, cell with vacuum): 14 h on 32 vCPUs (AMD EPYC).", "r²SCAN+U single point, out of memory, 2 runs (240 atoms, 14 k-points, spin-polarised, cell with vacuum): 23 to 48 s each on 32 vCPUs.", "r²SCAN+U single point with band energies, out of memory (240 atoms, 3 k-points, bands at 10 k-points, spin-polarised, cell with vacuum): 27 min on 32 vCPUs (Intel Xeon).", "HSE06 single point, out of memory (160 atoms, 2 k-points, spin-polarised, cell with vacuum): 36 s on 16 vCPUs (AMD EPYC).", "Together these used 884 vCPU-hours.", "These runs were for 6 cuts of its faces together."]}}